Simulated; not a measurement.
{"formula": "C17H12N6O3S2", "space_group": "C2/c", "property": "orbital make-up of the electronic states", "method": {"name": "r²SCAN+rVV10, with Löwdin's projections of the states", "program": "our DFT code", "known_error": "In our tests on 61 crystals, our DFT code and VASP agreed within 0.05 eV on a centre and 1 point on a share nine times in ten, but another choice of orbitals often changes a share by 10 to 60% of itself, and typically moves a centre by 0.1 eV, or by 0.3 for an early metal's d and 0.7 for a metal's p."}, "notes": ["Our DFT code projects the states on free atoms' orbitals, made orthogonal by Löwdin's method, and our own script averages over energy, so counts and shares are approximate.", "A shell's centre is the mean energy of the middle 80% of its filled states, over all its element's atoms, and its marks are the means around their 10% and 90% points. Its count includes its share of the bonds, so a formally empty shell has one too.", "What a shell has below the lowest energy that is counted, as in the 2s bands of N, O and F, is left out, so its count can be short.", "Energies are from the valence-band top, and states are counted down to −12 eV. A shell may have gaps between its marks, so its centre is a mean and needn't be a level. Weight in a distant band can pull a mark far out, and the centre too.", "The shares of the highest filled and the lowest empty state are means over any states that are degenerate with them. Those within 0.3 eV can differ, since a flatter band nearby can outweigh that state.", "The rest of the states lies in shells that aren't named, such as most elements' outer s, or in no orbital, as between the atoms.", "The remaining notes are on the crystal's structure and ground state.", "In a crystal of molecules, the gap in r²SCAN+rVV10 was typically 35 to 45% narrower than by G₀W₀ in our tests."], "structure": {"cell": {"a": 14.073, "b": 7.495, "c": 16.597, "beta": 101.34}, "sites": [["C", "4e", 0, 0.2002, 0.25], ["C", "8f", 0.0064, 0.201, 0.901], ["C", "8f", 0.0081, 0.2334, 0.9837], ["C", "8f", 0.0798, 0.2721, 0.8656], ["C", "8f", 0.0822, 0.313, 0.2314], ["C", "8f", 0.1457, 0.4009, 0.996], ["C", "8f", 0.1508, 0.3754, 0.9137], ["C", "8f", 0.2109, 0.135, 0.3421], ["C", "8f", 0.2189, 0.4932, 0.5486], ["H", "8f", 0.05, 0.1186, 0.6345], ["H", "8f", 0.0475, 0.1788, 0.4866], ["H", "8f", 0.064, 0.3524, 0.1662], ["H", "8f", 0.0821, 0.2437, 0.802], ["H", "8f", 0.0914, 0.4334, 0.2691], ["H", "8f", 0.2097, 0.435, 0.8899], ["O", "4e", 0, 0.0396, 0.25], ["O", "8f", 0.2091, 0.4622, 0.6277], ["N", "8f", 0.0764, 0.3306, 0.0312], ["N", "8f", 0.157, 0.1641, 0.396], ["N", "8f", 0.2033, 0.0791, 0.4673], ["S", "8f", 0.1952, 0.1961, 0.2402]], "relaxed_in": "r²SCAN+rVV10", "starting_structure": "a measured one from the Crystallography Open Database"}, "values": {"filled_shells": {"C 2p": {"electrons_per_atom": 2.6, "centre_eV": -5.26, "lower_mark_eV": -9.5, "upper_mark_eV": -1.4}, "H 1s": {"electrons_per_atom": 0.7, "centre_eV": -5.9, "lower_mark_eV": -9.8, "upper_mark_eV": -3.3}, "O 2p": {"electrons_per_atom": 4.2, "centre_eV": -5.34, "lower_mark_eV": -9.2, "upper_mark_eV": -1.5}, "N 2p": {"electrons_per_atom": 3.4, "centre_eV": -3.7, "lower_mark_eV": -9.4, "upper_mark_eV": -0.9}, "S 3p": {"electrons_per_atom": 3.8, "centre_eV": -3.23, "lower_mark_eV": -7.0, "upper_mark_eV": -0.3}}, "shares_within_0.3_eV_of_the_valence_band_top_percent": {"C 2p": 37, "S 3p": 34, "N 2p": 26, "O 2p": 1, "H 1s": 1, "the rest": 1}, "shares_within_0.3_eV_of_the_conduction_band_bottom_percent": {"C 2p": 60, "N 2p": 27, "O 2p": 6, "S 3p": 2, "H 1s": 1, "the rest": 4}, "shares_of_the_highest_filled_state_percent": {"C 2p": 38, "S 3p": 34, "N 2p": 25, "O 2p": 2, "H 1s": 1, "the rest": 1}, "shares_of_the_lowest_empty_state_percent": {"C 2p": 64, "N 2p": 22, "O 2p": 7, "S 3p": 2, "H 1s": 1, "the rest": 4}}, "ground_state": {"method": "r²SCAN+rVV10", "program": "our DFT code", "energy_above_hull_meV_per_atom": 317, "magnetic_order": "none"}, "notes_on_the_results": {"notes": ["The remaining notes are on the crystal's structure and ground state.", "Its volume ends 7% smaller than in the measured structure from which it began. The calculation leaves out thermal and zero-point expansion."]}, "run_times": {"this_property": ["Our DFT code, r²SCAN+rVV10 single point with density of states (80 atoms, 48 k-points, 324-point k-mesh for the density of states): 2.9 min on 16 vCPUs (AMD EPYC)."]}}